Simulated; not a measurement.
{"formula": "SiO2", "space_group": "Pm-3m", "property": "phonon spectrum", "method": {"name": "harmonic phonons by finite displacements in r²SCAN", "program": "Our DFT code for the forces and phonopy 4.13 for the interpolation, with our own scripts for the force constants and sums", "known_error": "In our tests of r²SCAN, 11 of 136 crystals with a measured structure had an imaginary mode, and in 7 crystals whose lowest mode was at 20i to 73i cm⁻¹, VASP's lay within 9 cm⁻¹ of it."}, "notes": ["The force constants are from frozen waves at 2 distinct wavevectors, on a superlattice that is at least 16 Å across.", "The LO–TO splitting is from Born charges and ε∞ found by perturbation theory in our DFT code with r²SCAN.", "The zone's boundary is listed only where a wave doubles the cell.", "The dispersion's lines are in the reciprocal axes of the conventional cell, and run from Γ up to the wave that doubles the primitive cell. A point with * is interpolated, which is least sure for the lowest branches, and can make a real mode imaginary. At ζ = 0 the longitudinal modes have their shift for that direction. Only the lowest and the highest modes are listed, and … stands for the rest.", "A negative frequency is an imaginary one.", "The remaining notes are on the crystal's structure and ground state.", "A real form can lie above another if it is made at high pressure or temperature. DFT can also misrank two forms, as r²SCAN puts rutile above anatase, and hcp Co above bcc.", "The gap in r²SCAN is typically 20 to 30% too narrow, by our tests."], "caution": "Some of these results are doubtful; see the notes after them.", "values": {"has_imaginary_modes": true, "most_imaginary_frequency_cm-1": -35, "most_imaginary_at": "R", "highest_frequency_cm-1": 1260, "optical_frequencies_at_gamma_cm-1": [-34, -34, -34, 44, 48, 48, 48, 61, 61, 61, 72, 72, 80, 80, 80, 92, 104, 104, 104, 109, 109, 112, 112, 112, 121, 121, 121, 170, 170, 170, 170, 180, 180, 185, 185, 185, 185, 185, 185, 228, 228, 229, 229, 229, 265, 265, 265, 285, 285, 285, 289, 289, 289, 296, 298, 298, 298, 299, 299, 299, 301, 301, 301, 308, 308, 312, 312, 313, 325, 325, 325, 328, 330, 330, 330, 336, 346, 346, 346, 382, 385, 385, 385, 385, 385, 385, 388, 388, 388, 393, 393, 394, 394, 394, 414, 414, 414, 423, 423, 427, 431, 431, 431, 433, 433, 433, 433, 433, 448, 448, 448, 457, 457, 457, 472, 472, 472, 500, 527, 527, 563, 563, 563, 572, 572, 572, 618, 618, 618, 619, 619, 619, 658, 658, 676, 691, 691, 691, 750, 750, 750, 786, 786, 788, 788, 788, 790, 790, 790, 791, 791, 793, 793, 793, 801, 801, 807, 807, 807, 808, 809, 809, 809, 820, 835, 1071, 1073, 1073, 1074, 1074, 1074, 1083, 1083, 1083, 1086, 1086, 1086, 1086, 1086, 1086, 1098, 1098, 1098, 1099, 1102, 1102, 1102, 1107, 1107, 1107, 1179, 1179, 1179, 1196, 1196, 1204, 1209, 1209, 1209, 1215, 1215, 1215, 1222, 1222, 1222, 1223, 1223, 1223, 1242, 1242, 1242, 1260, 1260], "frequencies_at_zone_boundary_cm-1": {"R": [-35, -35, -31, 37, 37, 47, 47, 47, 48, 48, 48, 59, 66, 66, 66, 71, 71, 71, 106, 106, 107, 107, 107, 129, 129, 129, 138, 138, 143, 143, 143, 162, 162, 162, 177, 177, 177, 182, 185, 185, 200, 207, 207, 207, 230, 230, 230, 254, 254, 254, 274, 286, 286, 286, 289, 289, 289, 294, 294, 296, 296, 296, 297, 297, 297, 313, 313, 313, 313, 317, 317, 317, 318, 322, 322, 322, 322, 339, 339, 339, 362, 362, 372, 372, 372, 383, 387, 387, 387, 397, 397, 397, 405, 405, 408, 408, 408, 416, 416, 418, 418, 418, 424, 424, 424, 429, 429, 429, 433, 433, 435, 450, 451, 451, 451, 466, 466, 467, 467, 467, 512, 512, 512, 575, 575, 582, 582, 582, 594, 601, 601, 601, 612, 612, 612, 678, 678, 678, 690, 690, 690, 725, 725, 784, 784, 784, 784, 784, 784, 790, 790, 790, 796, 796, 798, 798, 798, 801, 801, 801, 809, 809, 809, 810, 812, 812, 812, 828, 1072, 1072, 1072, 1072, 1074, 1074, 1083, 1084, 1084, 1084, 1086, 1086, 1086, 1088, 1088, 1095, 1095, 1095, 1102, 1104, 1104, 1104, 1107, 1107, 1174, 1184, 1184, 1202, 1202, 1202, 1202, 1202, 1202, 1210, 1210, 1210, 1218, 1218, 1218, 1236, 1236, 1236, 1239, 1239, 1247, 1247, 1247, 1251]}, "dispersion_cm-1": {"(ζ, 0, 0)": {"ζ = 0": [-34, -34, -34, 0, 0, 0, 44, 48, 48, 48, 61, 61, 61, 72, 72, 80, 80, 80, 92, 104, 104, 104, 109, 109, 112, 112, 112, 121, 121, 121, 170, 170, 170, 170, 180, 180, "…", 1223, 1223, 1224, 1242, 1242, 1244, 1260, 1260], "ζ = 1/4*": [-34, -34, -34, 30, 30, 41, 44, 47, 48, 48, 59, 67, 67, 70, 76, 76, 77, 80, 97, 98, 98, "…", 1225, 1225, 1242, 1242, 1245, 1259, 1259], "ζ = 11/24*": [-34, -34, -34, 41, 41, 43, 47, 49, 54, 54, 62, 64, 64, 72, 72, 78, 83, 86, 93, 95, 95, "…", 1227, 1227, 1241, 1241, 1246, 1258, 1259], "ζ = 1/2*": [-34, -34, -34, 41, 41, 43, 47, 49, 56, 56, 63, 63, 63, 72, 72, 78, 83, 87, 92, 95, 95, "…", 1227, 1227, 1241, 1241, 1247, 1258, 1259]}, "(ζ, ζ, 0)": {"ζ = 0": [-34, -34, -34, 0, 0, 0, 44, 48, 48, 48, 61, 61, 61, 72, 72, 80, 80, 80, 92, 104, 104, 104, 109, 109, 112, 112, 112, 121, 121, 121, 170, 170, 170, 170, 180, 180, "…", 1223, 1223, 1224, 1242, 1242, 1244, 1260, 1260], "ζ = 1/4*": [-35, -34, -34, 29, 35, 45, 46, 48, 49, 55, 62, 63, 67, 72, 73, "…", 1241, 1241, 1246, 1257, 1258], "ζ = 1/2*": [-36, -33, -33, 6, 30, 42, 42, 47, 54, 64, 64, 66, 66, 75, 78, 78, 85, 93, 94, "…", 1236, 1239, 1239, 1239, 1251, 1253, 1253]}, "(ζ, ζ, ζ)": {"ζ = 0": [-34, -34, -34, 0, 0, 0, 44, 48, 48, 48, 61, 61, 61, 72, 72, 80, 80, 80, 92, 104, 104, 104, 109, 109, 112, 112, 112, 121, 121, 121, 170, 170, 170, 170, 180, 180, "…", 1223, 1223, 1224, 1242, 1242, 1244, 1260, 1260], "ζ = 1/4*": [-35, -35, -32, 33, 33, 46, 49, 49, 50, 55, 55, 65, 70, 71, 71, 76, 77, 77, 87, 105, 105, 111, 111, "…", 1230, 1237, 1240, 1240, 1246, 1256, 1256], "ζ = 1/2": [-35, -35, -31, 37, 37, 47, 47, 47, 48, 48, 48, 59, 66, 66, 66, 71, 71, 71, 106, 106, 107, 107, 107, 129, 129, 129, 138, 138, 143, 143, 143, 162, 162, 162, 177, 177, 177, "…", 1218, 1218, 1218, 1236, 1236, 1236, 1239, 1239, 1247, 1247, 1247, 1251]}}, "density_of_states": {"bin_width_cm-1": 100, "percent_of_modes": [8, 9, 11, 14, 12, 5, 5, 8, 5, 0, 8, 5, 9], "percent_imaginary": 1.4}, "mean_frequency_cm-1": null, "zero_point_energy_meV_per_atom": null, "vibrational_entropy_J_per_K_mol_atoms": null, "isochoric_heat_capacity_J_per_K_mol_atoms": null}, "measured": ["Measured on SiO2 (P42/mnm): highest zone-centre phonon 966.2 cm⁻¹ (Raman).", "Measured on SiO2 (rutile (stishovite), P42/mnm): highest zone-centre phonon 967 cm⁻¹ (Raman scattering)."], "structure": {"cell": {"a": 11.909}, "sites": [["Si", "24k", 0, 0.1833, 0.3689], ["O", "12h", 0.2166, 0.5, 0], ["O", "12i", 0, 0.2965, 0.2965], ["O", "24m", 0.1109, 0.1109, 0.3396]], "relaxed_in": "r²SCAN", "starting_structure": "a measured one from the Crystallography Open Database"}, "ground_state": {"method": "r²SCAN", "program": "our DFT code", "energy_above_hull_meV_per_atom": 25, "magnetic_order": "none"}, "notes_on_the_results": {"notes": ["There are imaginary modes at 2 of the 2 wavevectors that were calculated. The lowest calculated mode is 35i cm⁻¹ at R. It has 100% of its kinetic energy on O. O moves furthest. So the crystal would distort at 0 K, unless zero-point motion prevents it. Heat can make such a structure stable, which harmonic phonons can't show.", "The optical frequencies at Γ are without the shift of the longitudinal modes, which takes none above the highest.", "The sums over the modes don't count as values, since they need every mode to be real. With every imaginary mode, which is 1.4% of all, taken as a real one of the same size, the sums over the zone give a mean frequency of 564 cm⁻¹, a zero-point energy of 104.9 meV per atom, and at 298 K an entropy of 15.2 and a heat capacity of 14.7 J/(K·mol of atoms). The lowest gap in the spectrum runs from 435 to 448 cm⁻¹.", "The remaining notes are on the crystal's structure and ground state.", "The crystal lies 25 meV per atom above another structure of this formula, a measured one (COD 9005017) in space group P3_221."]}, "run_times": {"this_property": ["Our DFT code, r²SCAN single point (72 atoms, 2×2×2 k-mesh): 49 s on 4 vCPUs (Intel Xeon).", "Our DFT code, r²SCAN single point, 18 runs: from 14 s (72 atoms, 2×2×2 k-mesh) to 71 s (144 atoms, 4 k-points) on 16 vCPUs, summing to 12 min.", "Our DFT code, r²SCAN DFPT permittivity and Born charges with their ground state (72 atoms, 2×2×2 k-mesh, further k-points of its own for the field's response): 6 s on one H100 GPU.", "phonopy, phonon spectrum and thermal properties from given force constants (72 atoms): 10 s on 4 vCPUs (AMD EPYC).", "phonopy, phonon density of states from given force constants (72 atoms): 2 s on 4 vCPUs (AMD EPYC).", "phonopy, phonon dispersion from given force constants (72 atoms): 3 s on 4 vCPUs (AMD EPYC).", "Together these used 3.2 vCPU-hours and 6 s of an H100."]}}